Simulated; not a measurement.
{"formula": "SrYZn2", "space_group": "P4/mmm", "property": "electric field gradients and quadrupole couplings", "method": {"name": "r²SCAN", "program": "dft", "known_error": "In our tests on 74 crystals, 83 quadrupole couplings of various elements lay typically 10% from the measured ones, and within 25% four times in five, though small ones can be far off."}, "notes": ["The gradients are for atoms at rest. Vzz is the tensor's principal value of largest size. A coupling is the size of eQVzz/h, for the isotope's tabulated quadrupole moment Q (Stone, IAEA, INDC(NDS)-0833, 2021)."], "caution": "Some of these results are doubtful; see the notes after them.", "values": {"sites": {"Sr": {"Vzz_1e21_V_per_m2": 5.83, "asymmetry": 0.0, "isotope": "87Sr", "quadrupole_coupling_size_MHz": 43.0, "highest_NQR_line_MHz": 7.16}, "Y": {"Vzz_1e21_V_per_m2": -2.15, "asymmetry": 0.0}, "Zn": {"Vzz_1e21_V_per_m2": 3.96, "asymmetry": 0.72, "Vzz_axis": "at right angles to c", "isotope": "67Zn", "quadrupole_coupling_size_MHz": 11.7, "highest_NQR_line_MHz": 3.24}}}, "structure": {"cell": {"a": 5.268, "c": 3.646}, "sites": [["Sr", "1a", 0, 0, 0], ["Y", "1c", 0.5, 0.5, 0], ["Zn", "2e", 0, 0.5, 0.5]], "relaxed_in": "r²SCAN", "starting_structure": "a calculated one from the Alexandria database"}, "ground_state": {"method": "r²SCAN", "program": "dft", "energy_above_hull_meV_per_atom": 113, "magnetic_order": "none"}, "notes_on_the_results": {"notes": ["At Sr and Y, a coarser mesh of k-points may change the gradient by up to a quarter, or by 0.04 × 10²¹ V/m² where it is small."]}, "run_times": {"this_property": ["r²SCAN single point with electric field gradients (4 atoms, 9,450 k-points): 16 s on 16 vCPUs (Intel Xeon).", "r²SCAN single point with electric field gradients (4 atoms, 3,872 k-points): 28 s on 4 vCPUs (Intel Xeon).", "Together these used 6.1 vCPU-minutes."]}}